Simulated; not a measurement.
{"material": "amorphous Ta₀.₆Ti₀.₄O₂.₃ on monolayer MoTe₂", "family": "amorphous insulators on monolayer channels", "design": {"channel": "MoTe2", "host": "Ta", "guest": "Ti", "share": 0.4, "nitrogen": 0}, "what": "one cell of amorphous Ta₀.₆Ti₀.₄O₂.₃", "formula": "Ta18Ti12O69", "method": "Quenched from the melt with the learned potential PET-MAD, which also gave the vibrations, and relaxed with its cell in r²SCAN (our DFT code). The gap with vibrations is from one snapshot, so its difference from the gap at rest is noisy. A gap is at Γ. It passes over one filled level for every 20 anions, and up to as many empty ones that are spread over fewer than ten atoms. The optical permittivity is from r²SCAN in VASP.", "check_against_measurements": {"summary": "This method failed its check, against 20 barriers for holes by photoemission on MoS₂ and WS₂ of one or more layers. A change of insulator was 1.31 eV off (root mean square), where 0.5 was allowed and predicting no change gives 1.28. The values were 1.0 eV off, and the worst, one each of TiO₂ and ZnO, 2.5 eV. Three changes of channel on silica were 0.95 eV off, against 0.57. Six conduction edges by internal photoemission were from 0.4 eV too low to 1.4 eV too high. These figures are from before hydrogen was tethered to the anions in the melt. The channel's gap, which the barrier for electrons subtracts, is unchecked, as are the density, the permittivity and the bonds.", "properties": {}}, "caveats": ["By our own rule, a cell is partly crystallised if its cations' strongest Bragg peak is over half a perfect crystal's. Glassy ones have 0.15 to 0.4 of it, and some lie between.", "The hybrid's gaps of these glasses can miss those of real films by about 2 eV either way. Silica's is 9.9 eV against a measured 8.9 (Afanas'ev and Stesmans, 2000)."], "quench_ps": 14.1, "partly_crystallised": false, "density_g_cm3": 5.464, "optical_permittivity_zz": 3.946, "gap_ev": {"r2scan": 3.75, "hse06": 4.96, "dielectric_dependent_pbe0": 5.764, "dielectric_dependent_pbe0_with_vibrations": 5.311}, "cations": {"Ta": {"anions_around": 5.222, "median_bond_angstrom": 1.93}, "Ti": {"anions_around": 5.25, "median_bond_angstrom": 1.917}}, "largest_force_left_ev_angstrom": 0.542, "structure_from_learned_potential": {"lattice_angstrom": [[11.352, 0.0, 0.0], [0.0, 11.352, 0.0], [0.0, 0.0, 11.352]], "sites_fractional": [["Ta", 0.3112, 0.833, 0.1852], ["Ta", 0.1484, 0.7293, 0.4253], ["Ta", 0.846, 0.2295, 0.2704], ["Ti", 0.9477, 0.4339, 0.0319], ["Ti", 0.5515, 0.7917, 0.9976], ["O", 0.823, 0.563, 0.2917], ["O", 0.0917, 0.8932, 0.3851], ["Ta", 0.7302, 0.9726, 0.9344], ["O", 0.009, 0.6643, 0.3774], ["O", 0.151, 0.8024, 0.118], ["O", 0.2582, 0.6877, 0.751], ["O", 0.8737, 0.3938, 0.6509], ["O", 0.4656, 0.5331, 0.4296], ["Ta", 0.8805, 0.2601, 0.5599], ["O", 0.7673, 0.0542, 0.788], ["O", 0.8997, 0.6429, 0.5853], ["O", 0.557, 0.0763, 0.8511], ["O", 0.9338, 0.9331, 0.5562], ["O", 0.8136, 0.8163, 0.3955], ["O", 0.5072, 0.9589, 0.6354], ["O", 0.8732, 0.327, 0.4098], ["O", 0.9287, 0.7024, 0.8002], ["Ta", 0.9335, 0.9411, 0.3915], ["O", 0.518, 0.4998, 0.8729], ["Ti", 0.5517, 0.5788, 0.5582], ["O", 0.0889, 0.7609, 0.588], ["Ti", 0.4052, 0.6105, 0.8229], ["Ti", 0.8208, 0.6654, 0.9411], ["O", 0.9637, 0.1582, 0.1849], ["O", 0.3543, 0.5147, 0.1908], ["O", 0.8308, 0.0817, 0.0126], ["O", 0.9446, 0.6759, 0.0493], ["O", 0.2052, 0.3468, 0.7461], ["O", 0.2198, 0.5858, 0.4916], ["O", 0.0738, 0.1473, 0.8568], ["Ti", 0.6414, 0.4523, 0.789], ["Ti", 0.7226, 0.5067, 0.1819], ["O", 0.6853, 0.2984, 0.8244], ["O", 0.9751, 0.4931, 0.8836], ["O", 0.6121, 0.9372, 0.0488], ["Ti", 0.4969, 0.5178, 0.2736], ["O", 0.032, 0.2026, 0.6109], ["O", 0.2936, 0.8497, 0.5405], ["O", 0.6267, 0.8553, 0.8424], ["Ta", 0.4492, 0.9052, 0.4762], ["Ta", 0.9323, 0.5438, 0.7295], ["Ti", 0.4208, 0.0585, 0.7683], ["O", 0.3232, 0.9295, 0.7784], ["Ta", 0.5374, 0.1405, 0.317], ["O", 0.4984, 0.1952, 0.6713], ["O", 0.946, 0.2887, 0.979], ["Ta", 0.3162, 0.1382, 0.0549], ["O", 0.8938, 0.1041, 0.3983], ["O", 0.0842, 0.5158, 0.6707], ["O", 0.7952, 0.5146, 0.0317], ["O", 0.5347, 0.7728, 0.5038], ["O", 0.3319, 0.1344, 0.8907], ["Ti", 0.9473, 0.8143, 0.6677], ["Ti", 0.6597, 0.1654, 0.747], ["O", 0.6009, 0.445, 0.6358], ["O", 0.3313, 0.3137, 0.0507], ["O", 0.3816, 0.5196, 0.6706], ["O", 0.2872, 0.1268, 0.6547], ["O", 0.5458, 0.6709, 0.7019], ["O", 0.6055, 0.6175, 0.2198], ["Ta", 0.238, 0.4781, 0.6127], ["O", 0.2813, 0.3388, 0.523], ["Ta", 0.4011, 0.2227, 0.5392], ["O", 0.8453, 0.3643, 0.1773], ["O", 0.0669, 0.8897, 0.7549], ["O", 0.7419, 0.1888, 0.5977], ["O", 0.6909, 0.1693, 0.2566], ["O", 0.3839, 0.0935, 0.4436], ["O", 0.5188, 0.2684, 0.4261], ["O", 0.1006, 0.4508, 0.0965], ["O", 0.4365, 0.7596, 0.1181], ["O", 0.2943, 0.5434, 0.9331], ["O", 0.7657, 0.8199, 0.6578], ["Ta", 0.9965, 0.1307, 0.016], ["Ta", 0.2155, 0.8316, 0.6968], ["Ta", 0.2638, 0.4594, 0.0667], ["O", 0.3801, 0.9012, 0.3191], ["O", 0.6034, 0.4034, 0.2311], ["O", 0.6921, 0.6014, 0.486], ["O", 0.3144, 0.9749, 0.0909], ["O", 0.576, 0.9995, 0.3889], ["O", 0.4363, 0.1484, 0.1888], ["O", 0.4358, 0.7432, 0.8955], ["Ta", 0.9942, 0.8343, 0.0818], ["Ta", 0.8359, 0.6576, 0.4273], ["O", 0.2524, 0.7172, 0.2989], ["Ta", 0.1527, 0.1986, 0.7268], ["O", 0.035, 0.9683, 0.9937], ["Ti", 0.6152, 0.8202, 0.6832], ["O", 0.9283, 0.8987, 0.2156], ["O", 0.7662, 0.5563, 0.8039], ["O", 0.1588, 0.1591, 0.0808], ["O", 0.6725, 0.6921, 1.0], ["O", 0.8392, 0.8474, 0.962]]}, "structure_after_r2scan": {"lattice_angstrom": [[10.698, 0.712, 0.154], [0.712, 12.143, 0.555], [0.154, 0.555, 11.619]], "sites_fractional": [["Ta", 0.3116, 0.8418, 0.1966], ["Ta", 0.1392, 0.7244, 0.4377], ["Ta", 0.8251, 0.2339, 0.2854], ["Ti", 0.955, 0.4243, 0.0467], ["Ti", 0.5443, 0.8, 0.9829], ["O", 0.8239, 0.5667, 0.3228], ["O", 0.0592, 0.8821, 0.3814], ["Ta", 0.7303, 0.0031, 0.914], ["O", 0.0049, 0.6691, 0.3818], ["O", 0.1528, 0.8146, 0.1348], ["O", 0.2802, 0.7423, 0.7666], ["O", 0.9833, 0.4291, 0.6079], ["O", 0.4765, 0.5112, 0.4367], ["Ta", 0.9561, 0.2894, 0.5652], ["O", 0.7921, 0.046, 0.761], ["O", 0.8997, 0.6559, 0.5977], ["O", 0.5692, 0.0766, 0.8035], ["O", 0.8795, 0.9115, 0.5435], ["O", 0.7794, 0.8058, 0.3902], ["O", 0.4895, 0.9652, 0.6219], ["O", 0.9239, 0.2808, 0.4106], ["O", 0.8978, 0.6943, 0.8009], ["Ta", 0.8884, 0.9303, 0.3798], ["O", 0.54, 0.4908, 0.8664], ["Ti", 0.5371, 0.5598, 0.5718], ["O", 0.0908, 0.7729, 0.5916], ["Ti", 0.408, 0.6099, 0.8353], ["Ti", 0.8611, 0.6602, 0.9637], ["O", 0.924, 0.1626, 0.1715], ["O", 0.3779, 0.4422, 0.198], ["O", 0.7988, 0.1095, 0.9888], ["O", 0.9693, 0.7087, 0.053], ["O", 0.206, 0.3227, 0.7443], ["O", 0.2027, 0.5787, 0.5118], ["O", 0.0522, 0.1619, 0.855], ["Ti", 0.6538, 0.412, 0.7872], ["Ti", 0.7527, 0.4922, 0.2234], ["O", 0.6579, 0.2629, 0.8225], ["O", 0.9636, 0.5244, 0.9119], ["O", 0.594, 0.9415, 0.9962], ["Ti", 0.5106, 0.442, 0.3071], ["O", 0.0918, 0.1846, 0.6127], ["O", 0.2788, 0.8901, 0.5436], ["O", 0.4932, 0.8689, 0.8187], ["Ta", 0.43, 0.9323, 0.4621], ["Ta", 0.9401, 0.549, 0.7378], ["Ti", 0.4318, 0.0126, 0.7651], ["O", 0.2399, 0.9949, 0.7441], ["Ta", 0.5214, 0.1355, 0.2953], ["O", 0.5794, 0.2084, 0.5823], ["O", 0.9222, 0.3095, 0.975], ["Ta", 0.3049, 0.1294, 0.0436], ["O", 0.8518, 0.0845, 0.3737], ["O", 0.1174, 0.5386, 0.7362], ["O", 0.8179, 0.5406, 0.0745], ["O", 0.5289, 0.8019, 0.5086], ["O", 0.3216, 0.1136, 0.8828], ["Ti", 0.9135, 0.8132, 0.6692], ["Ti", 0.6835, 0.1695, 0.711], ["O", 0.607, 0.4311, 0.6368], ["O", 0.342, 0.2901, 0.0188], ["O", 0.3756, 0.518, 0.6819], ["O", 0.3582, 0.1524, 0.6635], ["O", 0.5241, 0.6635, 0.6966], ["O", 0.5868, 0.5424, 0.2125], ["Ta", 0.2359, 0.4675, 0.635], ["O", 0.2982, 0.3517, 0.5332], ["Ta", 0.4173, 0.227, 0.5258], ["O", 0.8763, 0.3661, 0.1902], ["O", 0.0191, 0.8809, 0.7519], ["O", 0.8192, 0.247, 0.6408], ["O", 0.6718, 0.181, 0.2358], ["O", 0.3847, 0.1087, 0.4368], ["O", 0.4792, 0.2791, 0.3639], ["O", 0.1173, 0.4264, 0.0987], ["O", 0.4577, 0.782, 0.1293], ["O", 0.3002, 0.5302, 0.939], ["O", 0.7262, 0.8208, 0.6881], ["Ta", 0.9684, 0.1498, 0.0107], ["Ta", 0.1903, 0.8604, 0.6913], ["Ta", 0.2881, 0.4285, 0.0652], ["O", 0.3599, 0.9242, 0.3158], ["O", 0.6877, 0.3688, 0.3164], ["O", 0.6816, 0.609, 0.5116], ["O", 0.2989, 0.9771, 0.0931], ["O", 0.5793, 0.9973, 0.3709], ["O", 0.4254, 0.1278, 0.1696], ["O", 0.4508, 0.6917, 0.9366], ["Ta", 0.9867, 0.8602, 0.0834], ["Ta", 0.8269, 0.6609, 0.4424], ["O", 0.2708, 0.7339, 0.3286], ["Ta", 0.1885, 0.1728, 0.7543], ["O", 0.0344, 0.9948, 0.0143], ["Ti", 0.5686, 0.81, 0.671], ["O", 0.8926, 0.9025, 0.2099], ["O", 0.8026, 0.471, 0.7747], ["O", 0.1407, 0.1759, 0.0705], ["O", 0.6946, 0.724, 0.9693], ["O", 0.8525, 0.8869, 0.956]]}, "run_times": ["r²SCAN and HSE06 on the channel in our DFT code, 2 runs (3 to 12 atoms): 17 to 235 s each on 16 vCPUs (AMD EPYC, Intel Xeon).", "melt, quench and vibrations of the glass with PET-MAD, 6 runs (99 atoms): 1,526 to 2,087 s each on 4 vCPUs (AMD EPYC).", "r²SCAN relaxation of the glass in our DFT code, 6 runs (99 atoms): 142 to 1,364 s each on 16 vCPUs (AMD EPYC, Intel Xeon).", "levels of the glass in our DFT code, once with HSE06 and twice with dielectric-dependent PBE0, 6 runs (99 atoms): 264 to 452 s each on 16 vCPUs (AMD EPYC, Intel Xeon).", "melt and quench of the film with PET-MAD, 16 runs (144 atoms): 1,067 to 2,737 s each on 4 vCPUs (AMD EPYC, Intel Xeon).", "relaxation of the sheet on the film with PET-MAD and D3, 16 runs (180 atoms): 475 to 878 s each on 4 vCPUs (AMD EPYC).", "r²SCAN+rVV10 relaxation of the stack in our DFT code, 16 runs (180 atoms): 129 to 225 s each on 16 vCPUs (AMD EPYC, Intel Xeon)."]}